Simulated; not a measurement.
{"formula": "KAgHgBr5", "space_group": "C2/c", "property": "plasma frequency and Fermi velocity", "method": {"name": "r²SCAN+rVV10", "program": "The DFT code and BoltzTraP2 26.3.1", "known_error": "In our tests on 28 metals, its plasma frequencies missed the measured ones by 13% in the median and were mostly too high, most of all in the magnets Fe and FeSn, at 1.7 and 2.6 times the measured."}, "notes": ["BoltzTraP2 interpolated the bands from 336 irreducible k-points. The sums over the Fermi surface are at 300 K, without spin–orbit coupling. The plasma frequency is Drude's, unscreened. All electrons are taken to have one mean free path λ, which isn't calculated. Correlations that make electrons heavier are left out.", "The remaining notes are on the crystal's structure and ground state.", "By the formula's charges, there are holes on its Ag, its Hg or its anions, which r²SCAN+rVV10 may spread too far. So the real crystal may have moments or a gap, as most other salts with such holes do in our calculations."], "caution": "Some of these results are doubtful; see the notes after them.", "values": {"plasma_frequency_eV": 1.36, "rms_fermi_velocity_1e5_m_per_s": 3.21, "resistivity_times_mean_free_path_1e-16_ohm_m2": 88.7, "lowest_plasma_frequency_eV": 0.47, "highest_plasma_frequency_eV": 1.91, "resistivity_times_mean_free_path_along_best_axis_1e-16_ohm_m2": 47.7, "resistivity_times_mean_free_path_along_worst_axis_1e-16_ohm_m2": 547}, "structure": {"cell": {"a": 8.462, "b": 13.302, "c": 9.829, "beta": 110.8}, "sites": [["K", "4e", 0, 0.3232, 0.25], ["Ag", "4a", 0, 0, 0], ["Hg", "4e", 0, 0.6636, 0.25], ["Br", "4e", 0, 0.0675, 0.25], ["Br", "8f", 0.0889, 0.2187, 0.58], ["Br", "8f", 0.1795, 0.4707, 0.9477]], "relaxed_in": "r²SCAN+rVV10", "starting_structure": "a calculated one from the Alexandria database"}, "ground_state": {"method": "r²SCAN+rVV10", "program": "dft", "energy_above_hull_meV_per_atom": 57, "magnetic_order": "none"}, "notes_on_the_results": {"notes": ["The plasma frequency is 1.91 eV at 7° from c, 1.31 at 7° from the normal to the bc plane and 0.47 along b, with a root mean square of 1.36. On their own k-mesh, these sums have 0.22 states per eV and atom at the Fermi level.", "The resistivity times λ is 47.7 × 10⁻¹⁶ Ω m² at 9° from c, 90.6 at 9° from the normal to the bc plane and 547 along b, with a harmonic mean of 88.7.", "In this method it has few carriers, whose number rests on a slight overlap of the bands, so these figures are only rough."]}, "run_times": {"this_property": ["r²SCAN+rVV10 single point with band energies, 5 runs (16 atoms, 100 k-points): from 25 s (bands at 55 k-points) to 76 s (bands at 320 k-points) on 16 vCPUs (Intel Xeon), summing to 3.7 min.", "BoltzTraP2, band interpolation and Boltzmann transport, 3 runs (16 atoms, 3 bands): from 2 s (55 irreducible k-points) to 2 s (336 irreducible k-points) on 4 vCPUs (Intel Xeon), summing to 6 s.", "Together these used 60 vCPU-minutes."]}}